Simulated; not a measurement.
{"formula": "CdZn3Se4", "space_group": "Amm2", "property": "dielectric response", "method": {"name": "r²SCAN perturbation theory for the field, and r²SCAN+rVV10 finite displacements for the vibrations, at 0 K", "program": "dft", "known_error": "In our tests against measurements, in r²SCAN, electronic permittivities of main-group and closed-shell compounds were typically 4% too high (65 crystals), and static ones under 20 were 4% off (85, mostly measured at room temperature)."}, "notes": ["In our tests on crystals that have gaps under 1.5 eV and no Pb or Bi, the electronic permittivity was up to 40% off.", "The indices and the reflectance, at normal incidence, hold well below the gap and above the vibrations, and the polarisability is by Clausius and Mossotti's relation. A single permittivity is a mean over directions, and the single index and the reflectance follow from the mean electronic permittivity. The principal indices are listed lowest first, and the birefringence is their spread.", "Tensors have x along a and y in the plane of a and b, and a Born tensor is that of the atom at its site's listed position, with a row for each direction of the field. An element's sites are numbered in the structure's order.", "The listed frequencies are harmonic, at Γ and transverse, with each degenerate set given once. Stability away from Γ wasn't calculated.", "The static permittivity is for a cell that keeps its shape, so it leaves out any part from a piezoelectric strain.", "The remaining notes are on the crystal's structure and ground state.", "The gap in r²SCAN+rVV10 is typically 20 to 30% too narrow, by our tests."], "caution": "Some of these results are doubtful; see the notes after them.", "values": {"static_permittivity": 9.61, "electronic_permittivity": 6.47, "ionic_permittivity": 3.14, "refractive_index": 2.54, "principal_refractive_indices": [2.539, 2.543, 2.546], "birefringence": 0.008, "reflectance_below_the_gap": 0.19, "electronic_polarisability_Å3_per_formula_unit": 29.4, "static_permittivity_tensor": [[9.66, 0, 0], [0, 9.59, 0], [0, 0, 9.57]], "electronic_permittivity_tensor": [[6.45, 0, 0], [0, 6.48, 0], [0, 0, 6.47]], "born_charges_e": [{"site": "Cd", "mean": 2.14, "tensor": [[2.05, 0, 0], [0, 2.14, 0], [0, 0, 2.22]]}, {"site": "Zn1", "mean": 2.11, "tensor": [[2.09, 0, 0], [0, 2.01, 0], [0, 0, 2.22]]}, {"site": "Zn2", "mean": 2.07, "tensor": [[2.12, 0, 0], [0, 2.13, -0.07], [0, -0.07, 1.97]]}, {"site": "Se1", "mean": -2.1, "tensor": [[-2.12, 0, 0], [0, -2.08, 0], [0, 0, -2.11]]}, {"site": "Se2", "mean": -2.09, "tensor": [[-1.95, 0, 0], [0, -2.26, 0], [0, 0, -2.08]]}, {"site": "Se3", "mean": -2.1, "tensor": [[-2.16, 0, 0], [0, -2.04, -0.13], [0, -0.13, -2.1]]}], "infrared_active_frequencies_cm-1": [38, 45, 47, 62, 66, 158, 163, 184, 187, 189, 191, 193, 198, 199, 200, 206, 208, 215, 219], "permittivity_that_each_adds": [0.02, 0.01, 0.01, 0.0, 0.0, 0.01, 0.02, 0.12, 0.1, 0.19, 0.65, 0.64, 0.7, 0.22, 0.0, 0.0, 0.22, 0.09, 0.15], "other_optical_frequencies_cm-1": [50, 205], "highest_polar_longitudinal_frequency_cm-1": 244}, "structure": {"cell": {"a": 4.057, "b": 8.147, "c": 11.548}, "sites": [["Cd", "2a", 0, 0, 0], ["Zn", "2a", 0, 0, 0.4969], ["Zn", "4e", 0.5, 0.2486, 0.2477], ["Se", "2b", 0.5, 0, 0.3722], ["Se", "2b", 0.5, 0, 0.8606], ["Se", "4d", 0, 0.2381, 0.6284]], "relaxed_in": "r²SCAN+rVV10", "starting_structure": "a calculated one from the Materials Project"}, "ground_state": {"method": "r²SCAN+rVV10", "program": "dft", "energy_above_hull_meV_per_atom": 19, "magnetic_order": "none"}, "notes_on_the_results": {"notes": ["The least direct gap is only 1.46 eV in r²SCAN, whose gaps are usually too narrow, so the electronic permittivity and the figures that follow from it may be too large. In our tests r²SCAN's ε∞ was 7% above measurement in GaAs, but 29% in Cu₂O, whose band edge has d states.", "Of the 3.14 that the ions add to the mean permittivity, 0.70 comes from the vibration at 198 cm⁻¹ (kinetic energy 50% Zn and 50% Se), 0.65 from that at 191 cm⁻¹ (59% Se, 28% Cd and 13% Zn) and 0.64 from that at 193 cm⁻¹ (56% Se and 38% Zn). The lowest vibration that adds 0.1 or more is at 184 cm⁻¹ (59% Zn, 24% Cd and 17% Se), and adds 0.12. The polar vibrations' mean frequency, weighted by what each adds and taken over inverse squares, is 196 cm⁻¹. That leaves out those under 184 cm⁻¹, which together add only 0.07.", "The lowest optical vibration's kinetic energy is 47% Cd, 37% Se and 16% Zn, and the highest one's 63% Se and 32% Zn.", "The remaining notes are on the crystal's structure and ground state.", "Another structure of this formula, one from the Materials Project in space group P-43m, lies 6 meV per atom below the crystal."]}, "run_times": {"this_property": ["r²SCAN+rVV10 finite-difference Γ-point phonons with their ground state (8 atoms, 120 k-points): 2.1 min on 16 vCPUs (AMD EPYC).", "r²SCAN DFPT permittivity and Born charges with their ground state (8 atoms, 120 k-points, 528-point k-mesh for the density and further k-points of its own for the field's response): 59 s on 16 vCPUs (AMD EPYC).", "Together these used 49 vCPU-minutes."]}}